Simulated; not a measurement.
{"formula": "AgPbSF", "space_group": "P4/nmm", "property": "refractive index and optical absorption", "method": {"name": "r²SCAN by independent particles, moved to HSE06's gap, without excitons, local fields, phonons or spin–orbit coupling", "program": "dft", "known_error": "In our tests on 54 crystals with direct gaps over 1.2 eV, it missed the refractive index measured below the gap by 3% on average, while Abbe numbers were about a quarter too high, and absorption near the edge was often only half the measured."}, "notes": ["If p, d or f levels of Pb form a band edge, spin–orbit coupling mixes them, which can shrink the spread between polarisations.", "The onsets share the error of HSE06's gap. In our tests on ten halides of Tl or Pb, HSE06 without spin–orbit coupling missed the measured gap by 0.3 eV on average, either way.", "In our tests on five halides of Tl or Pb, HSE06's gap with the coupling was 0.4 to 1.0 eV narrower than the measured one.", "Coordinates of k are in the reciprocal axes of the conventional cell.", "The remaining notes are on the crystal's structure and ground state.", "r²SCAN puts Cu's and Ag's filled d levels too high, so such a compound's gap is typically 0.6 to 1.1 eV too narrow, and can close.", "With spin–orbit coupling a gap in r²SCAN is usually too narrow, so it needn't be nearer the real one than the gap without."], "caution": "Some of these results are doubtful; see the notes after them.", "values": {"refractive_index_at_long_wavelengths": 2.69, "electronic_permittivity": 7.21, "refractive_index_at_589_nm": 3.01, "refractive_index_at_589_nm_by_polarisation": {"across c": 3.15, "along c": 2.73}, "birefringence_at_long_wavelengths": 0.219, "birefringence_at_589_nm": 0.418, "abbe_number": null, "onset_of_direct_absorption_at_1_per_μm_eV": 2.63, "onset_above_band_gap_eV": 0.44, "onset_of_direct_absorption_at_10_per_μm_eV": 2.63, "direct_absorption_at_589_nm_per_μm": 0, "efficiency_of_an_ideal_solar_cell_0.5_μm_thick_by_direct_absorption_percent": 8.1}, "structure": {"origin_choice": 2, "cell": {"a": 4.053, "c": 9.256}, "sites": [["Ag", "2a", 0.75, 0.25, 0], ["Pb", "2c", 0.25, 0.25, 0.3366], ["S", "2c", 0.25, 0.25, 0.8085], ["F", "2b", 0.75, 0.25, 0.5]], "relaxed_in": "r²SCAN", "starting_structure": "a calculated one from the Alexandria database"}, "ground_state": {"method": "r²SCAN", "program": "dft", "energy_above_hull_meV_per_atom": 14, "magnetic_order": "none"}, "notes_on_the_results": {"notes": ["Every transition is moved up by 0.53 eV, which makes the least direct gap 2.63 eV, as in HSE06. The band gap in HSE06 is 2.18 eV, and without phonons nothing is absorbed between the two.", "The transition across r²SCAN's least direct gap, at a point near k = (0.29, 0.04, 0.44), is allowed: its Kane energy 2|p|²/m is 1.19 eV, as a mean over polarisations (1.8 across c and 0.00 along c).", "Some polarisation reaches 1 per μm at 2.63 eV, and at 3.13 eV all of them do, a spread of 0.50 eV. By axis, it is first reached at 2.63 eV across c and 3.13 eV along c.", "Up to 10 eV, the mean ε₂, smoothed by 0.1 eV, has peaks of 6.6 at 2.8 eV, 9.5 at 5.5 eV and 7.7 at 7.3 eV.", "The mean index rises by 0.6724 from 656 to 486 nm, for an Abbe number of 3.0, which doesn't count, since the crystal absorbs at or near those wavelengths.", "Sunlight (AM1.5G) offers 10.9 mA/cm² above the band gap of 2.18 eV, of which a film 500 nm thick on a mirror, with no reflection at its front, absorbs 4.7 by direct transitions. With only the radiative loss of a perfect absorber with that gap, a film's efficiency would be 8.1%. With so indirect a gap a real film also absorbs with a phonon's help, as silicon does, and could be far more efficient.", "Spin–orbit coupling, which is left out, narrows the least direct gap by 0.21 eV, and may move the onsets by as much."]}, "run_times": {"this_property": ["HSE06 single point with band energies (8 atoms, 64 k-points, bands at 5 k-points): 31 s on 16 vCPUs (Intel Xeon).", "r²SCAN single point with independent-particle optics (8 atoms, 100 k-points, 50-point k-mesh for the optics, 77 bands, k·p interpolation between the k-points): 37 s on 4 vCPUs (Intel Xeon).", "r²SCAN single point with independent-particle optics (8 atoms, 100 k-points, 1 k-point for the optics, 14 empty bands): 12 s on 4 vCPUs (Intel Xeon).", "Together these used 12 vCPU-minutes."]}}